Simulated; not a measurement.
{"material": "amorphous SiO₂/largely crystalline HfO₂ with an oxide layer of 50% Ta and 50% W, at 3.6×10¹⁴ cations/cm²", "family": "thinner and thicker dipole layers between amorphous silica and largely crystalline hafnia", "design": {"dopant": "W", "codopant": "Ta", "share": 50, "cations": 4}, "added_cations_1e14_per_cm2": {"Ta": 1.81, "W": 1.81}, "method": "Learned potentials made this structure. NEP89 quenched the two films, and PET-MAD relaxed them, and then, with every mass set to 25 u, melted the middle of the stack at 5000 K, held it at 3200 K for 4.5 ps, cooled it to 1400 K in 9 ps and then to 100 K, and relaxed it. r²SCAN at 500 eV (PAW, Γ point, dipole correction) then relaxed it for up to 12 steps, towards 0.12 eV/Å. Atoms tagged 0 stayed where the potentials put them, and those tagged 2 moved as one body. The undoped stacks' and crystalline oxides' values were calculated beforehand in the DFT code, with the same PAW files. A threshold shift is the vacuum step of a blank, which is the same stack with a layer of HfO₂, less this stack's. The blank's layer has as many cations as this one. What HSE06 adds to the blank is taken from a blank with eight. No cell was tested for whether bonds still join the silica to the hafnia.", "check_against_measurements": "At this dose the method failed its check. With La, Al and Y, mean shifts from the blank were 0.165 V off, where predicting no shift gives 0.166, though the three came out in the measured order. From the stack with no layer, which wasn't the check's zero, they were 0.05 V off. The measured values were interpolated or scaled from other doses, and the other elements and quantities are unchecked at this one. Measured with Ta alone, in other stacks: about +0.1 V from a cap of unknown dose (Sato et al., VLSI Symposium 2008). No measured shift was compared for W.", "limits": "There is no silicon channel, gate metal or fixed charge, and the layer was put at the interface by hand. The potentials have no explicit long-range electrostatics. PET-MAD's energies favour large dipoles more than r²SCAN's do, so it probably exaggerates differences between layers. The slab's free faces can set its gap. The melt's height is fixed by an assumed volume for each oxide, which the added thickness mostly repeats.", "note": "This is one small glass. Its step scatters from glass to glass by 0.6 to 1.2 V, depending on the layer, so only the mean of many is a prediction. A state's shares are as the DFT code divides it among the atoms, and another division would give other shares.", "zero_of_the_shifts": "The blank only adds HfO₂ to HfO₂, which should shift nothing, yet its vacuum step lies 0.21 ± 0.05 V from that of the stack with no layer, for an unknown cause. So the zero of these shifts is unsure by about that much, and those from the blank were mostly more negative than the measured ones. This layer's mean shift is negative from the blank and positive from the stack with no layer, so the calculation doesn't show which way it moves a threshold.", "threshold_shift_of_all_cells_V": {"mean": -0.165, "standard_error": 0.078, "cells": 126, "mean_from_the_stack_with_no_layer": 0.047}, "r2SCAN": {"vacuum_step_hafnia_less_silica_eV": -1.667, "slab_gap_eV": 3.757, "highest_filled_state_shares": {"O": 0.96, "Si": 0.02, "Hf": 0.02, "W": 0.0, "Ta": 0.0}, "lowest_empty_state_shares": {"O": 0.39, "Si": 0.0, "Hf": 0.09, "W": 0.52, "Ta": 0.0}, "threshold_shift_V": 0.479, "largest_force_left_eV_per_angstrom": 0.061, "dopants": {"Ta": {"effective_coordination_number": 4.54, "oxygen_bond_angstrom": 1.913, "share_of_its_oxygens_on_Si": 0.11, "share_of_its_oxygens_on_Hf": 0.67}, "W": {"effective_coordination_number": 5.04, "oxygen_bond_angstrom": 1.855, "share_of_its_oxygens_on_Si": 0.27, "share_of_its_oxygens_on_Hf": 0.64}}, "Si_O_Si_bridges": 43, "oxygens_on_one_Si": 10, "O_O_bonds": 0}, "structure_from_the_learned_potentials": {"cell_angstrom": [10.5, 10.5, 29.0], "elements": "O O O O O O Si O O O O O Si Si O O Si O O Si O O Si Si O O O Si O Si Si O O O O O Si O O O Si O O Si Si Si O Si Si Si Si Si O O Si Si O O O O O Si O O Si O O O O O O O Hf O Hf Hf O Hf Hf Hf O Hf O O O O O O O Hf Hf O Hf Hf O O O O Hf O O O Hf O O O O Hf O O O O O Hf O O O Hf Hf Hf O Hf O O O Hf Hf O O O O O O O O O O Hf Hf O O O Hf O W O Ta O O O O O O O Ta W O O O", "tags": "110111010000111101000011111101010110011010100010111110011111100110000001211121212222122121212111212211212112111221112111122221221122122221211122111111111111111", "positions_angstrom": [[0.22, 7.042, 12.412], [2.716, 7.325, 11.729], [5.738, 10.232, 6.547], [4.326, 5.213, 10.913], [8.768, 6.484, 14.02], [3.476, 0.483, 11.14], [6.43, 6.566, 7.775], [1.721, 5.025, 11.25], [1.25, 0.537, 7.66], [0.655, 1.933, 5.54], [3.642, 8.702, 6.985], [6.142, 5.999, 9.297], [6.77, 2.969, 13.353], [4.97, 6.545, 10.263], [10.053, 1.355, 9.366], [4.419, 8.586, 13.293], [0.728, 7.141, 8.176], [5.068, 2.17, 9.827], [9.621, 7.134, 5.629], [8.644, 1.46, 8.514], [10.139, 5.967, 7.933], [3.02, 0.403, 5.867], [3.185, 4.512, 11.818], [7.377, 5.762, 14.319], [1.835, 9.272, 13.164], [6.996, 0.651, 11.04], [6.882, 9.313, 12.982], [1.312, 6.624, 11.259], [0.461, 9.756, 5.434], [5.857, 8.036, 12.813], [0.999, 1.764, 8.696], [6.477, 3.123, 11.75], [2.16, 6.698, 7.524], [0.887, 7.196, 9.808], [7.59, 4.312, 13.64], [4.944, 6.432, 7.061], [1.363, 0.512, 6.043], [7.667, 2.479, 9.347], [7.533, 2.744, 17.908], [7.773, 0.113, 8.288], [3.733, 1.258, 9.721], [8.379, 9.39, 6.118], [1.695, 5.233, 16.659], [7.14, 9.61, 7.175], [4.124, 10.233, 6.924], [3.674, 7.267, 7.696], [2.907, 3.445, 15.327], [10.28, 2.947, 6.524], [9.851, 7.748, 16.7], [6.731, 0.384, 12.618], [2.899, 8.062, 13.151], [6.556, 2.134, 10.462], [10.398, 7.962, 15.155], [0.056, 8.493, 7.58], [9.87, 8.713, 6.128], [3.759, 1.413, 12.465], [7.56, 1.511, 13.5], [2.54, 7.189, 14.46], [3.433, 2.914, 11.924], [5.235, 0.925, 12.879], [6.264, 6.756, 13.702], [9.252, 5.818, 6.577], [8.962, 2.128, 7.062], [5.701, 7.554, 11.29], [10.348, 6.722, 13.981], [9.746, 4.379, 5.933], [3.961, 7.389, 9.291], [6.796, 8.162, 7.838], [7.65, 5.815, 6.982], [4.055, 0.388, 8.418], [0.745, 3.134, 7.84], [2.323, 2.049, 9.542], [5.173, 6.843, 22.036], [5.023, 3.748, 17.241], [1.938, 10.402, 14.707], [8.34, 4.596, 17.153], [5.172, 2.959, 23.509], [7.128, 8.207, 19.209], [3.422, 4.255, 23.139], [1.817, 0.432, 18.259], [1.673, 2.96, 23.511], [6.924, 9.506, 23.137], [10.423, 0.476, 21.751], [6.922, 3.006, 21.555], [9.311, 3.33, 15.772], [5.175, 8.212, 23.507], [5.172, 0.152, 23.561], [0.587, 7.917, 17.791], [3.421, 3.005, 21.554], [0.938, 5.806, 18.344], [3.423, 9.506, 23.137], [8.358, 9.707, 19.867], [6.92, 4.256, 23.139], [0.046, 2.846, 19.453], [3.236, 1.87, 17.639], [4.154, 5.794, 15.88], [3.423, 0.478, 21.747], [5.543, 3.03, 14.453], [8.671, 6.842, 22.037], [10.426, 8.256, 21.55], [3.333, 5.019, 13.335], [10.249, 0.281, 18.758], [10.423, 9.503, 23.138], [1.801, 1.742, 19.896], [3.424, 5.728, 21.75], [1.684, 9.481, 19.681], [5.211, 2.022, 19.861], [1.672, 6.842, 22.035], [9.767, 4.515, 18.747], [1.741, 4.193, 19.334], [8.654, 2.029, 19.944], [8.673, 8.211, 23.508], [8.672, 0.152, 23.566], [6.566, 3.503, 19.536], [7.062, 5.514, 15.893], [3.225, 6.544, 18.228], [10.424, 3.003, 21.557], [8.189, 0.662, 18.411], [10.213, 8.802, 19.535], [3.474, 3.078, 19.329], [8.679, 8.569, 17.489], [5.174, 1.592, 22.036], [3.424, 8.255, 21.552], [1.672, 5.401, 23.562], [5.172, 5.402, 23.564], [5.066, 5.888, 17.721], [1.672, 1.592, 22.038], [8.674, 2.961, 23.512], [5.703, 7.877, 17.236], [0.524, 2.327, 17.495], [8.669, 5.401, 23.565], [6.921, 5.728, 21.749], [6.999, 5.331, 18.526], [6.926, 8.256, 21.551], [1.672, 8.21, 23.506], [6.925, 0.48, 21.749], [1.674, 0.151, 23.564], [3.216, 8.061, 19.494], [10.422, 4.256, 23.141], [1.488, 6.972, 19.985], [5.246, 7.405, 19.79], [8.773, 7.2, 19.875], [8.675, 1.593, 22.04], [10.42, 5.728, 21.751], [2.6, 5.35, 15.051], [0.963, 0.106, 16.461], [4.94, 9.639, 16.944], [0.747, 5.435, 14.36], [3.707, 9.738, 18.362], [4.807, 4.596, 19.525], [5.368, 0.851, 16.184], [6.467, 10.08, 18.284], [3.472, 9.558, 15.763], [3.051, 1.271, 13.906], [4.456, 2.564, 15.957], [10.136, 1.746, 15.954], [0.324, 1.327, 14.365], [9.644, 6.14, 16.898], [8.758, 0.719, 16.4]]}, "structure_after_r2SCAN": {"cell_angstrom": [10.5, 10.5, 29.0], "elements": "O O O O O O Si O O O O O Si Si O O Si O O Si O O Si Si O O O Si O Si Si O O O O O Si O O O Si O O Si Si Si O Si Si Si Si Si O O Si Si O O O O O Si O O Si O O O O O O O Hf O Hf Hf O Hf Hf Hf O Hf O O O O O O O Hf Hf O Hf Hf O O O O Hf O O O Hf O O O O Hf O O O O O Hf O O O Hf Hf Hf O Hf O O O Hf Hf O O O O O O O O O O Hf Hf O O O Hf O W O Ta O O O O O O O Ta W O O O", "tags": "110111010000111101000011111101010110011010100010111110011111100110000001211121212222122121212111212211212112111221112111122221221122122221211122111111111111111", "positions_angstrom": [[0.258, 7.242, 12.434], [2.713, 7.531, 11.72], [5.738, 10.232, 6.547], [4.4, 5.403, 11.067], [8.799, 6.743, 14.016], [3.556, 0.615, 11.154], [6.43, 6.566, 7.775], [1.758, 5.192, 11.292], [1.25, 0.537, 7.66], [0.655, 1.933, 5.54], [3.642, 8.702, 6.985], [6.142, 5.999, 9.297], [6.778, 3.185, 13.33], [5.03, 6.65, 10.275], [10.053, 1.35, 9.361], [4.45, 8.767, 13.219], [0.728, 7.141, 8.176], [5.077, 2.273, 9.76], [9.621, 7.134, 5.629], [8.644, 1.46, 8.514], [10.139, 5.967, 7.933], [3.02, 0.403, 5.867], [3.208, 4.686, 11.884], [7.42, 5.979, 14.265], [1.868, 9.512, 13.172], [6.937, 0.789, 11.065], [6.897, 9.498, 12.994], [1.33, 6.783, 11.276], [0.461, 9.756, 5.434], [5.888, 8.222, 12.747], [0.999, 1.764, 8.696], [6.473, 3.273, 11.716], [2.16, 6.698, 7.524], [0.878, 7.26, 9.802], [7.626, 4.526, 13.582], [4.944, 6.432, 7.061], [1.363, 0.512, 6.043], [7.69, 2.522, 9.328], [7.583, 3.126, 17.966], [7.773, 0.113, 8.288], [3.766, 1.318, 9.693], [8.379, 9.39, 6.118], [1.729, 5.557, 16.746], [7.14, 9.61, 7.175], [4.124, 10.233, 6.924], [3.674, 7.267, 7.696], [2.927, 3.717, 15.45], [10.28, 2.947, 6.524], [9.862, 8.124, 16.733], [6.711, 0.573, 12.654], [2.915, 8.293, 13.126], [6.552, 2.26, 10.438], [10.413, 8.282, 15.167], [0.056, 8.493, 7.58], [9.87, 8.713, 6.128], [3.771, 1.596, 12.452], [7.55, 1.719, 13.501], [2.569, 7.433, 14.451], [3.476, 3.091, 11.883], [5.219, 1.106, 12.967], [6.286, 6.93, 13.622], [9.252, 5.818, 6.577], [8.962, 2.128, 7.062], [5.769, 7.751, 11.208], [10.373, 7.004, 14.015], [9.746, 4.379, 5.933], [3.961, 7.389, 9.291], [6.796, 8.162, 7.838], [7.65, 5.815, 6.982], [4.055, 0.388, 8.418], [0.745, 3.134, 7.84], [2.328, 2.059, 9.526], [5.171, 7.333, 22.119], [5.176, 4.144, 17.265], [1.927, 10.668, 14.708], [8.369, 4.976, 17.184], [5.17, 3.449, 23.592], [7.134, 8.625, 19.275], [3.42, 4.745, 23.222], [1.847, 0.885, 18.334], [1.671, 3.45, 23.595], [6.922, 9.996, 23.22], [10.421, 0.966, 21.834], [6.92, 3.495, 21.638], [9.392, 3.697, 15.833], [5.173, 8.701, 23.59], [5.17, 0.641, 23.644], [0.601, 8.311, 17.822], [3.418, 3.494, 21.637], [0.971, 6.22, 18.4], [3.42, 9.996, 23.22], [8.375, 10.122, 19.926], [6.918, 4.745, 23.222], [0.045, 3.28, 19.531], [3.304, 2.314, 17.783], [4.157, 6.119, 15.923], [3.42, 0.967, 21.83], [5.566, 3.299, 14.454], [8.668, 7.331, 22.12], [10.424, 8.746, 21.634], [3.29, 5.166, 13.416], [10.259, 0.683, 18.815], [10.421, 9.993, 23.221], [1.795, 2.178, 19.992], [3.422, 6.218, 21.833], [1.71, 9.919, 19.731], [5.224, 2.473, 19.96], [1.67, 7.331, 22.118], [9.794, 4.925, 18.788], [1.738, 4.634, 19.447], [8.65, 2.459, 20.023], [8.671, 8.7, 23.591], [8.67, 0.642, 23.649], [6.589, 3.913, 19.575], [7.119, 5.769, 15.842], [3.238, 6.972, 18.291], [10.421, 3.493, 21.64], [8.204, 1.061, 18.475], [10.237, 9.219, 19.59], [3.465, 3.518, 19.455], [8.698, 8.948, 17.519], [5.172, 2.082, 22.119], [3.422, 8.744, 21.635], [1.67, 5.891, 23.645], [5.17, 5.891, 23.647], [5.061, 6.273, 17.754], [1.67, 2.081, 22.122], [8.672, 3.451, 23.595], [5.743, 8.222, 17.297], [0.571, 2.702, 17.592], [8.667, 5.891, 23.648], [6.919, 6.217, 21.832], [7.022, 5.725, 18.551], [6.924, 8.746, 21.634], [1.67, 8.7, 23.589], [6.923, 0.969, 21.832], [1.671, 0.641, 23.647], [3.226, 8.494, 19.56], [10.419, 4.745, 23.224], [1.481, 7.43, 20.05], [5.244, 7.863, 19.89], [8.785, 7.631, 19.95], [8.672, 2.083, 22.123], [10.418, 6.218, 21.834], [2.598, 5.626, 15.114], [1.08, 0.512, 16.519], [4.96, 9.98, 16.956], [0.753, 5.72, 14.461], [3.712, 10.121, 18.35], [4.809, 5.02, 19.543], [5.377, 1.22, 16.28], [6.492, 10.447, 18.32], [3.549, 9.879, 15.724], [2.972, 1.522, 13.846], [4.534, 2.944, 16.04], [10.203, 2.109, 16.019], [0.317, 1.611, 14.421], [9.665, 6.521, 16.933], [8.816, 1.106, 16.476]]}, "run_times": ["melt and quench of 2 cells with the learned potential PET-MAD, 64 runs (159 atoms): 2,509 to 5,052 s each on 4 vCPUs (AMD EPYC, Intel Xeon).", "r²SCAN relaxation, 128 runs (159 atoms): 104 to 680 s each on 16 vCPUs (AMD EPYC, Intel Xeon).", "HSE06 single point, 4 runs (159 atoms): 399 to 726 s each on 16 vCPUs (AMD EPYC)."]}